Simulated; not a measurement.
{"formula": "Na2LiCrF6", "space_group": "P2_1/c", "property": "relaxed structure and formation energy", "method": {"name": "r²SCAN+U (U = 1 eV on Cr)", "program": "dft", "known_error": "On oxides and halides with a U in our tests, it missed measured formation enthalpies by 0.03 eV per atom and volumes by 1% on average. Its competing phases and elements may have used any of our builds. Put on one zero, their energies agreed within 0.13 meV per atom in nine of ten, but about one magnetic run in fifty ended in another state."}, "notes": ["A learned potential took the relaxation's first steps, and DFT finished it. No distortion of lower symmetry was looked for, except any that an order of spins or orbitals brings, so the crystal may be unstable against one.", "The hull is built from a list of measured and predicted phases of these elements, in the same method. Most of those were relaxed by a learned potential and then loosely by DFT, which in a few left the potential's cell as it was.", "The energies of the metals with a U, and of O₂, F₂ and Cl₂, each have a shift that is fitted to measured formation enthalpies.", "In our tests on fluorides of Cr and Co, the method favoured the metal's higher valence by about 0.2 eV per metal atom, which bears on the energy above the hull.", "A label such as F1 counts that element's sites, in the structure's order.", "The formation energy is relative to bcc Na, bcc Li, Cr's fitted energy and F₂'s fitted energy.", "In our tests on five chlorides and bromides, the gap in r²SCAN with a U was up to 1.5 eV too narrow. We have tested no fluoride, whose gap may be several eV too narrow.", "r²SCAN+U can choose the wrong magnetic order, or give one to a crystal that really has none."], "caution": "Some of these results are doubtful; see the notes after them.", "values": {"formation_energy_eV_per_atom": -3.115, "energy_above_hull_meV_per_atom": 2, "band_gap_eV": 4.18, "gap_is_direct": false, "least_direct_gap_eV": 4.19, "density_g_per_cm3": 3.33, "volume_Å3_per_atom": 10.92, "magnetic_order": "ferromagnetic", "kind_of_order_is_decided_in_this_method": false, "net_moment_μB_per_formula_unit": 3.0, "dimensions_of_bonding": 3, "is_polar": false, "nearest_neighbours_Å": {"Cr–F": 1.91, "Li–F": 2.01, "Na–F": 2.27}, "neighbours": {"Na": "8 F at 2.27 to 2.68 Å [1 more F at 3.10 Å]", "Li": "6 F (2 at 2.01, 2 at 2.02 and 2 at 2.04 Å) [LiF₆ octahedron]", "Cr": "6 F at 1.91 Å [CrF₆ octahedron]", "F1": "1 Cr at 1.91 Å, 1 Li at 2.02 Å and 3 Na (1 at 2.30, 1 at 2.51 and 1 at 2.64 Å)", "F2": "1 Cr at 1.91 Å, 1 Li at 2.04 Å and 3 Na (1 at 2.30, 1 at 2.50 and 1 at 2.68 Å)", "F3": "1 Cr at 1.91 Å, 1 Li at 2.01 Å and 2 Na at 2.27 and 2.33 Å"}, "shortest_distances_of_other_pairs_Å": {"Na–Li": 3.07, "Na–Cr": 3.08, "Na–Na": 3.69, "Li–Cr": 3.78}, "lowest_mixture_of_other_formulas": [{"formula": "Na3Li3Cr2F12", "space_group": "Ia-3d", "share_of_atoms": 0.667, "formation_energy_eV_per_atom": -3.133, "structure_is_from": "the Materials Project"}, {"formula": "Na3CrF6", "space_group": "P2_1/c", "share_of_atoms": 0.333, "formation_energy_eV_per_atom": -3.083, "structure_is_from": "the Materials Project"}], "energy_above_that_mixture_meV_per_atom": 2}, "structure": {"cell": {"a": 5.289, "b": 5.463, "c": 9.198, "beta": 124.75}, "sites": [["Na", "4e", 0.2336, 0.0563, 0.7488], ["Li", "2a", 0, 0, 0], ["Cr", "2d", 0.5, 0, 0.5], ["F", "4e", 0.161, 0.196, 0.4526], ["F", "4e", 0.2573, 0.7117, 0.4487], ["F", "4e", 0.3518, 0.03, 0.2567]], "relaxed_in": "r²SCAN+U (U = 1 eV on Cr)", "before_relaxation": {"source": "a calculated one from the Alexandria database", "space_group": "P2_1/c", "cell": {"a": 5.407, "b": 5.575, "c": 9.411, "beta": 124.74}, "sites": [["Na", "4e", 0.2347, 0.0535, 0.7489], ["Li", "2a", 0, 0, 0], ["Cr", "2d", 0.5, 0, 0.5], ["F", "4e", 0.1615, 0.1954, 0.4524], ["F", "4e", 0.2573, 0.7121, 0.448], ["F", "4e", 0.3536, 0.0319, 0.2579]]}}, "notes_on_the_results": {"notes": ["The lowest orders that were compared lie within 1 meV per magnetic atom of each other, so in this method the crystal would order only below about 10 K, if at all, unless other pairs of spins couple more strongly.", "Through its 8 F, Na shares faces with 1 Li and 1 Cr, edges with 4 Na, 2 Li and 2 Cr, and corners with 6 Na, 1 Li and 1 Cr. Through its 6 F, Li shares faces with 2 Na, edges with 4 Na, and corners with 2 Na and 6 Cr. Through its 6 F, Cr shares faces with 2 Na, edges with 4 Na, and corners with 2 Na and 6 Li.", "Learned potentials relaxed some other structures of this formula and put them higher, and DFT didn't calculate them, so one may still be lower. The nearest is in space group Fm-3m, and is estimated to lie about 50 meV per atom higher.", "The relaxed crystal is itself among the listed phases, one from Alexandria.", "The magnetic order is undecided, since the lowest states are too close to rank with confidence.", "The gap depends on the order: in r²SCAN+U and on the same k-points, another state, with opposed spins and no net moment, has a gap that is 0.08 eV wider.", "Occupations of the d shells' natural orbitals, out of 1 for each spin, with U = 1 eV on Cr: Cr, majority 0.98 × 3, 0.24 × 2 and minority 0.20 × 2, 0.09 × 3.", "The band gap is indirect, from Γ to the zone-boundary point k = (0.5, 0.5, −0.5). Both edges of the gap belong to the majority spin. The least direct gap within one spin lies at Γ. Here k is in the reciprocal axes of the conventional cell."]}, "run_times": {"relaxation_and_ground_state": ["The learned potential PET-OMat, first guess at the structure, which DFT may not use (20 atoms): 8 s on 4 vCPUs (AMD EPYC).", "r²SCAN+U single point, 7 runs (20 atoms): from 17 s (36 k-points, light settings) to 21 s (36 k-points, spin-polarised) on 4 vCPUs (Intel Xeon), summing to 2.1 min.", "r²SCAN+U single point, 10 runs (spin-polarised): from 7 s (20 atoms, 36 k-points, light settings) to 61 s (40 atoms, 100 k-points) on 16 vCPUs (Intel Xeon), summing to 3.4 min.", "r²SCAN+U relaxation (20 atoms, 36 k-points, spin-polarised, 6 steps): 14 s on 16 vCPUs (Intel Xeon).", "r²SCAN+U single point with band energies, 2 runs (20 atoms, 200 k-points, spin-polarised): 24 s (bands at 21 k-points) and 32 s (bands at 98 k-points) on 16 vCPUs (Intel Xeon).", "Together these used 82 vCPU-minutes."]}}